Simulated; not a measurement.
{"what": "The least recoil energy that knocks MoO off a surface, as in sputtering and in the ion step of plasma atomic layer etching", "surface": "a monolayer of MoS₂, then modified (S replaced by O: 12 in the cell, or 8.6 per nm²)", "kick": "It's given to the group MoO, led by its Mo, with ligands that it shared with its neighbours, along the outward normal. All its atoms get the same velocity, whereas a real collision usually hits one. Of a recoil of the Mo alone, only 86% would be the motion of the group as a whole, so its threshold could be quite different.", "series": "Other records change the material, its ending, the modifier, its coverage, the kicked atoms or the angle.", "method": "Born–Oppenheimer molecular dynamics in plane-wave PAW DFT, with r²SCAN in VASP, a cutoff of 400 eV and no dipole correction. It has Γ alone, Gaussian smearing of 0.08 eV, whose free energy it follows, and the PAW files Mo, O and S.", "search": "The kicked atoms are given one common velocity, and the rest start still, at 0 K. Velocity Verlet moves them on VASP's forces, with no thermostat and a time step that keeps each move under about 0.1 Å. As bonds stretch, the electrons are solved again from spin-polarised starts, and a lower state is taken. A trial near the threshold then goes back to about where that state became the lower. The energy that it still gains is added to the outward motion of the kicked atoms and their ligands. A trial ends once the leading atom has turned back, or has come clear, with whatever it carries, by 2.5 Å more than the covalent radii's sum and at least 4 Å, or by 0.8 Å less once it's over the whole slab and pulled by under 0.2 eV/Å. One that does neither in 1.6 ps or 700 steps, or that nears the slab's next image, counts as not leaving. One that is clear counts as leaving if it has energy to spare. That is its kinetic energy along the normal, less the binding that remains and the numerical drift of the total energy, of which a hot molecule, or one with atoms that weren't kicked, is charged only its rise's share. The binding comes from the slab and the fragment calculated apart, each neutral and as it stands. Kicks are tried until one that takes it off and one that doesn't lie within 6%. That assumes that a stronger kick never does less, which can fail where the atom runs into others or can take them with it. Where that seemed likely, a weaker kick was tried too.", "limits": "This is one site and one direction, and counts only the first flight. What leaves is taken to be neutral, and the electrons stay in their lowest state that was found. Their total spin is free to change, which a real flight may be too quick for, and would then cost more. There are no vibrations, which would spread the threshold, and no spin–orbit coupling, which would lower it for a heavy open-shell atom. It isn't the ion energy at which sputtering begins, since an ion passes on only part of its energy, and that has to be turned outwards.", "check_against_measurements": "Three thresholds in r²SCAN were checked against electron-beam damage. A threshold's largest part is the energy to free an atom, which was checked by 24 elements' cohesive energies, without zero-point or spin–orbit terms. In r²SCAN those are a mean of 0.36 eV (6%) off, and the differences between elements 0.51 eV (25%), of which 94% have the right sign. The three thresholds meet the marks that were set beforehand, and those differences miss theirs, of 20%. Neither check has a surface of this sort, so it's unchecked.", "slab": "Mo₁₆O₁₂S₂₀, over 140 Å². The sheet has the bulk crystal's lattice, and hangs free. The modified layer is the lowest, in r²SCAN+rVV10 in our DFT code, of those that learned potentials proposed after 34,558 trial structures. A plasma leaves a layer that is less ordered, and often thicker. Its lattice is r²SCAN+rVV10's, from our DFT code. Its free atoms were relaxed in r²SCAN in VASP, to a largest force of 0.04 eV/Å.", "threshold_in_r²SCAN": {"eV": 17.8, "between_eV": [17.82, 18.8], "found": "where the spare energy vanishes, by interpolation", "the_Mo_leaves_just_above_it_as": "MoO", "ratio_to_the_frozen_removal_energy": 1.24}, "the_kicked_atoms": {"about": "In r²SCAN, before the kick. Bonds are judged by distance, up to 1.25 times the covalent radii's sum, but none is counted between a compound's cations, and only one for an H on a non-metal. Bader's charges scatter by about 0.1 e between like atoms.", "kicked_mass_Da": 111.9, "depth_of_the_Mo_under_the_highest_atom_Å": 1.63, "bonds_to_the_rest_Å": {"Mo–S": [2.4, 2.41, 2.41], "Mo–O": [2.15, 2.15], "O–Mo": [2.14, 2.14]}, "bonds_within_the_group_Å": {"Mo–O": [2.07]}, "in_the_way": "Going straight, a kicked Mo would pass 1.84 Å from O 47. They're 2.15 Å apart at rest, and their covalent radii sum to 2.20. So it probably has to squeeze past, and the threshold may not be a measure of its bonds alone.", "Bader_charges_e": {"the_kicked_Mo": 1.48, "the_whole_group": 0.54, "mean_of_the_atoms_that_hold_it": {"Mo": 1.37, "O": -0.95, "S": -0.53}}, "the_slab's_gap_on_these_k_points_eV": 1.07}, "frozen_removal_energy": {"about": "The energy to take the kicked atoms far away with every atom frozen, theirs and the slab's, as single points on the r²SCAN structure. The slab and the free atoms are each neutral, and each the lowest that a few starting spins led to. The other methods start from r²SCAN's electronic states, and only rVV10 has long-range dispersion. Nothing relaxes, so it's more than a desorption energy.", "eV": {"r²SCAN": 14.42, "r²SCAN+rVV10": 14.83, "PBEsol": 15.59, "RPBE": 12.95, "HSE06": 14.37}, "the_methods": "agree that it costs energy", "spread_eV": 2.63, "spread_%_of_r²SCAN's": 18.3, "moments_in_r²SCAN_μB": {"free MoO": 4, "the slab that is left": 1.99}}, "trials_in_r²SCAN": [{"kick_eV": 17.82, "outcome": "MoO comes clear, but would fall back", "after_fs": 267, "steps_calculated": 122, "highest_rise_of_the_group's_centre_Å": 6.05, "kinetic_energy_along_the_normal_eV": 0.64, "binding_that_remains_eV": 0.6, "spare_eV": -0.03, "gained_by_changes_of_spin_state_eV": 0.05, "drift_of_the_total_energy_%_of_the_kick": 0.6}, {"kick_eV": 18.8, "outcome": "MoO leaves", "after_fs": 220, "steps_calculated": 105, "highest_rise_of_the_group's_centre_Å": 6.29, "kinetic_energy_along_the_normal_eV": 1.93, "binding_that_remains_eV": 0.42, "spare_eV": 1.49, "gained_by_changes_of_spin_state_eV": 0.05, "drift_of_the_total_energy_%_of_the_kick": 0.2}, {"kick_eV": 20.48, "outcome": "MoO leaves", "after_fs": 156, "steps_calculated": 84, "highest_rise_of_the_group's_centre_Å": 5.74, "kinetic_energy_along_the_normal_eV": 4.26, "binding_that_remains_eV": 0.37, "spare_eV": 3.84, "gained_by_changes_of_spin_state_eV": 0.06, "drift_of_the_total_energy_%_of_the_kick": 0.3}], "the_slowest_flight_that_left": {"about": "In r²SCAN, after the kick of 18.8 eV. The rise, the kinetic energy and the pull are along the normal, for the centre of mass of the kicked atoms with any ligands that hung on them, less any that have broken away. Their moment is that within the PAW spheres, which hold only part of it.", "columns": ["fs", "rise_Å", "kinetic_energy_eV", "the_cell's_potential_energy_eV", "pull_back_eV_per_Å", "moment_μB"], "rows": [[9.37, 0.52, 15.92, 2.75, 8.67, 0.0], [19.89, 1.03, 12.37, 5.23, 4.15, 1.29], [30.86, 1.52, 11.33, 6.06, 1.11, 1.41], [42.6, 2.03, 10.38, 6.65, 2.91, 1.85], [55.1, 2.54, 8.5, 8.54, 4.35, 2.13], [68.93, 3.03, 6.23, 10.25, 4.71, 1.85], [86.98, 3.56, 4.05, 12.61, 3.33, 2.59], [107.1, 4.05, 2.92, 11.65, 1.14, 2.51], [129.14, 4.53, 2.64, 12.31, 0.47, 2.98], [153.56, 5.03, 2.31, 12.44, 0.57, 2.76], [179.08, 5.53, 2.14, 12.5, 0.26, 2.85], [206.17, 6.04, 1.99, 13.84, 0.29, 3.02]], "hardest_pull_eV_per_Å": 8.67, "at_a_rise_of_Å": 0.52, "as_MoO_comes_clear": {"angle_from_the_normal_deg": 27, "kinetic_energy_of_its_sideways_motion_eV": 0.5, "kinetic_energy_of_its_rotation_and_vibration_eV": 1.18, "kinetic_energy_of_the_slab_eV": 2.91, "largest_move_of_an_atom_of_the_slab_Å": 3.43}}, "tests_of_the_method": {"The frozen removal energy in r²SCAN on a shifted 2×2 mesh": {"eV": 14.47, "difference_eV": 0.05, "difference_%": 0.4}}, "structure": {"about": "In Å, with atoms counted from 0.", "cell": [[12.693, 0.0, 0.0], [-6.346, 10.992, 0.0], [0.0, 0.0, 17.1]], "symbols": ["S", "S", "S", "S", "S", "S", "S", "S", "S", "S", "S", "S", "S", "S", "S", "S", "Mo", "Mo", "Mo", "Mo", "Mo", "Mo", "Mo", "Mo", "Mo", "Mo", "Mo", "Mo", "Mo", "Mo", "Mo", "Mo", "S", "S", "S", "O", "O", "O", "O", "O", "S", "O", "O", "O", "O", "O", "O", "O"], "positions": [[1.573, 0.915, 1.961], [-0.009, 3.656, 1.961], [-1.587, 6.405, 1.963], [-3.181, 9.165, 1.962], [4.758, 0.905, 1.97], [3.166, 3.663, 2.094], [1.574, 6.418, 1.971], [-0.02, 9.15, 1.97], [7.941, 0.925, 2.116], [6.355, 3.667, 1.988], [4.766, 6.421, 1.988], [3.183, 9.165, 2.116], [11.113, 0.922, 1.979], [9.532, 3.677, 1.98], [7.942, 6.419, 2.101], [6.363, 9.166, 1.979], [0.001, 1.834, 3.537], [-1.579, 4.582, 3.537], [-3.107, 7.368, 3.58], [-4.755, 10.085, 3.536], [3.154, 1.748, 3.573], [1.504, 4.609, 3.573], [-0.019, 7.318, 3.534], [-1.607, 10.068, 3.534], [6.28, 1.867, 3.588], [4.82, 4.616, 3.584], [3.169, 7.255, 3.588], [1.514, 10.036, 3.633], [9.603, 1.883, 3.591], [7.952, 4.523, 3.592], [6.306, 7.376, 3.591], [4.845, 10.125, 3.592], [3.154, 3.654, 5.146], [7.907, 0.967, 5.17], [7.953, 6.425, 5.163], [4.713, 0.862, 4.663], [1.566, 0.869, 4.656], [4.763, 6.41, 4.685], [6.345, 3.67, 4.685], [1.516, 6.401, 4.663], [3.203, 9.115, 5.17], [-0.085, 9.113, 4.662], [-1.496, 0.97, 4.683], [-1.536, 6.421, 4.657], [-3.101, 3.674, 4.681], [-3.143, 9.202, 4.656], [6.391, 9.22, 4.681], [-0.052, 3.671, 4.657]], "held_atoms": [], "kicked_atoms": [16, 42], "direction_of_the_kick": [0, 0, 1], "moves_of_over_0.2_Å_by_the_end_of_the_trial_at_18.8_eV": {"S 0": [-0.19, -0.19, 0.6], "S 1": [-0.26, -0.07, 0.6], "S 4": [-0.04, -0.02, 0.22], "S 5": [-0.27, -0.15, 0.42], "S 6": [-0.04, -0.02, 0.22], "S 8": [0.07, 0.02, 0.26], "S 9": [-0.19, 0.01, 0.19], "S 10": [-0.08, -0.17, 0.19], "S 11": [0.05, 0.06, 0.26], "S 12": [0.08, 0.04, 3.43], "S 13": [-0.04, -0.04, 0.33], "S 14": [-0.18, -0.1, 0.17], "S 15": [-0.05, -0.02, 0.33], "Mo 16": [1.05, 0.61, 6.21], "Mo 17": [-0.16, 0.24, 0.23], "Mo 19": [0.13, -0.26, 0.24], "Mo 20": [0.03, -0.24, 0.47], "Mo 21": [-0.19, 0.15, 0.46], "Mo 25": [-0.16, -0.09, 0.26], "Mo 28": [-0.15, 0.05, 0.52], "Mo 29": [-0.13, -0.05, 0.22], "Mo 30": [-0.11, -0.08, 0.22], "Mo 31": [-0.04, -0.15, 0.52], "S 32": [-0.19, -0.11, 0.24], "S 33": [-0.17, -0.04, 0.19], "S 34": [-0.17, -0.1, 0.13], "O 35": [0.1, -0.08, 0.16], "O 36": [0.59, -0.17, 0.58], "O 37": [-0.11, -0.06, 0.19], "O 38": [-0.11, -0.06, 0.19], "O 39": [-0.02, 0.13, 0.16], "S 40": [-0.12, -0.13, 0.19], "O 42": [2.28, 1.32, 6.74], "O 43": [-0.13, 0.13, 0.13], "O 44": [-0.03, 0.12, 0.23], "O 45": [0.04, -0.18, 0.13], "O 46": [0.08, -0.09, 0.23], "O 47": [0.13, 0.6, 0.57]}}, "run_times": ["r²SCAN relaxation in VASP (48 atoms): 380 s on 16 vCPUs (AMD EPYC).", "single point in VASP (r²SCAN), 7 runs (46 to 48 atoms): 94 to 873 s each on 16 vCPUs (AMD EPYC, Intel Xeon).", "single points of a free atom or molecule in VASP, in several spin states (r²SCAN), 4 runs (2 atoms): 236 to 494 s each on 16 vCPUs (AMD EPYC, Intel Xeon).", "a leg of a r²SCAN trajectory in VASP, 15 runs (48 atoms): 1,900 to 4,799 s each on 16 vCPUs (AMD EPYC, Intel Xeon).", "single points in VASP (r²SCAN, r²SCAN+rVV10, PBEsol, RPBE), 2 runs (46 to 48 atoms): 104 to 205 s each on 16 vCPUs (AMD EPYC).", "single points of a free atom or molecule in VASP, in several spin states (r²SCAN, r²SCAN+rVV10, PBEsol, RPBE) (2 atoms): 318 s on 16 vCPUs (AMD EPYC).", "r²SCAN single point in VASP, with Bader's charges by critic2 (48 atoms): 141 s on 16 vCPUs (AMD EPYC).", "single points in VASP (r²SCAN, HSE06), 2 runs (46 to 48 atoms): 325 to 735 s each on 16 vCPUs (AMD EPYC, Intel Xeon).", "single points of a free atom or molecule in VASP, in several spin states (r²SCAN, HSE06) (2 atoms): 393 s on 16 vCPUs (AMD EPYC)."]}